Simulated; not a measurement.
{"formula": "KGd2CuSe4", "space_group": "Cmcm", "property": "Mössbauer parameters", "of": {"nucleus": "155Gd"}, "method": {"name": "r²SCAN+rVV10", "program": "dft", "known_error": "In our tests its isomer shifts missed 17 measured ones by 0.02 mm/s on average, of a range of 0.7."}, "notes": ["The parameters are for atoms at rest. Velocities are for the γ ray of 86.5 keV. The coupling is eQVzz, for the ground level's tabulated quadrupole moment Q of +1270 mb (Stone, IAEA, INDC(NDS)-0833, 2021).", "The isomer shift is against a source in SmPd₃, from the density at the nucleus by a straight line that is fitted to the measured shifts of 17 sites. Thirteen of those sites are in closely related silicides, and none is in an oxide. In our tests on three metals, Vzz was 0.4 to 1.6 times the measured one.", "Spin–orbit coupling is left out, which can move the gradients at and beside Gd. In our tests it moved some heavy elements' by next to nothing, and Bi's in Bi₂Se₃ by over half.", "The gradients are those of the magnetic state, whose order, uneven filling of the orbitals or slight distortion can give a site a gradient or an asymmetry that the structure's symmetry forbids.", "The remaining notes are on the crystal's structure and ground state.", "r²SCAN+rVV10 can choose the wrong magnetic order, or give one to a crystal that really has none."], "caution": "The crystal's structure or ground state is in some doubt; see the notes after the results.", "values": {"sites": {"Gd": {"isomer_shift_mm_per_s": 0.55, "quadrupole_coupling_mm_per_s": 0.62, "Vzz_1e21_V_per_m2": 1.4, "asymmetry": 0.19, "Vzz_axis": "at 80° to its shortest bond (to Se)"}}}, "structure": {"cell": {"a": 4.115, "b": 13.994, "c": 14.285}, "sites": [["K", "4c", 0, 0.1108, 0.25], ["Gd", "8f", 0, 0.3652, 0.0639], ["Cu", "4c", 0, 0.8402, 0.25], ["Se", "4a", 0, 0, 0], ["Se", "4c", 0, 0.4357, 0.25], ["Se", "8f", 0, 0.2664, 0.6143]], "relaxed_in": "r²SCAN+rVV10", "starting_structure": "a calculated one from the Materials Project"}, "ground_state": {"method": "r²SCAN+rVV10", "program": "dft", "energy_above_hull_meV_per_atom": 0, "magnetic_order": "antiferromagnetic"}, "notes_on_the_results": {"notes": ["No hyperfine field is given, since in our tests at Eu and Gd its contact part was 3 to 8 times the whole measured field.", "The remaining notes are on the crystal's structure and ground state.", "At its size, the gap in r²SCAN+rVV10 is typically 20 to 40% too narrow, by our tests, and can be under half the real one."]}, "run_times": {"this_property": ["r²SCAN+rVV10 single point with electric field gradients (16 atoms, 96 k-points, spin-polarised): 1.9 min on 16 vCPUs (AMD EPYC)."]}}